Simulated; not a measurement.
{"formula": "Y8Cu2S", "space_group": "C2/m", "property": "electric field gradients and quadrupole couplings", "method": {"name": "r²SCAN", "program": "dft", "known_error": "In our tests on 74 crystals, none a known magnet or with a U, 83 quadrupole couplings lay typically 10% from the measured ones, but small ones can be far off, and in four salts with nearly degenerate d orbitals Fe's Mössbauer splittings were mostly 1.6 to 3 times too large."}, "notes": ["The gradients are for atoms at rest. Vzz is the tensor's principal value of largest size. A coupling is the size of eQVzz/h, for the isotope's tabulated quadrupole moment Q (Stone, IAEA, INDC(NDS)-0833, 2021). A site's number counts its element's sites in the structure's order.", "The gradients are those of the magnetic state, whose order, uneven filling of the orbitals or slight distortion can give a site a gradient or an asymmetry that the structure's symmetry forbids. Where it makes a site's atoms differ, the largest is given. An NQR line leaves out the hyperfine field of that order, which would split it.", "The remaining notes are on the crystal's structure and ground state.", "r²SCAN can give a metal moments that are too large, or that the real one lacks, and can choose the wrong order."], "caution": "Some of these results are doubtful; see the notes after them.", "values": {"sites": {"Y1": {"Vzz_1e21_V_per_m2": 4.2, "asymmetry": 0.46}, "Y2": {"Vzz_1e21_V_per_m2": 1.37, "asymmetry": 0.99}, "Y3": {"Vzz_1e21_V_per_m2": 2.52, "asymmetry": 0.67}, "Y4": {"Vzz_1e21_V_per_m2": 3.02, "asymmetry": 0.89}, "Cu": {"Vzz_1e21_V_per_m2": 4.23, "asymmetry": 0.81, "Vzz_axis": "along b", "isotope": "63Cu", "quadrupole_coupling_size_MHz": 22.5, "highest_NQR_line_MHz": 12.4}, "S": {"Vzz_1e21_V_per_m2": 0.98, "asymmetry": 0.09, "isotope": "33S", "quadrupole_coupling_size_MHz": 1.64, "highest_NQR_line_MHz": 0.82}}}, "structure": {"cell": {"a": 18.03, "b": 3.738, "c": 9.019, "beta": 95.76}, "sites": [["Y", "4i", 0.0954, 0, 0.5497], ["Y", "4i", 0.1544, 0, 0.9858], ["Y", "4i", 0.2828, 0, 0.6705], ["Y", "4i", 0.4829, 0, 0.781], ["Cu", "4i", 0.3276, 0, 0.2464], ["S", "2a", 0, 0, 0]], "relaxed_in": "r²SCAN", "starting_structure": "a calculated one from the Alexandria database"}, "ground_state": {"method": "r²SCAN", "program": "dft", "energy_above_hull_meV_per_atom": 44, "magnetic_order": "antiferromagnetic", "kind_of_order_is_decided_in_this_method": false}, "notes_on_the_results": {"notes": ["By Löwdin's projections, Cu's d orbitals hold 9.67 electrons, and dxy + dx²−y² − (dxz + dyz)/2 − dz² is +0.01, with z along the axis of Vzz. These counts move charge from anions to cations, so they compare only between sites with like neighbours, and to about 0.03 electron. A positive imbalance makes Vzz more positive, but uneven p orbitals, which aren't counted, often outweigh it.", "At Y1, Y2, Y3, Y4 and S, a coarser mesh of k-points may change the gradient by up to a quarter, or by 0.04 × 10²¹ V/m² where it is small.", "Where the asymmetry is near 1, Vzz's sign and axis say little.", "The remaining notes are on the crystal's structure and ground state.", "The magnetic order is undecided, since the lowest states are too close to rank with confidence."]}, "run_times": {"this_property": ["r²SCAN single point with electric field gradients, 2 runs (22 atoms, spin-polarised): 4.2 min (160 k-points) and 6.4 min (324 k-points) on 16 vCPUs (AMD EPYC).", "r²SCAN single point (22 atoms, 160 k-points, spin-polarised): 5.4 min on 16 vCPUs (AMD EPYC).", "Together these used 4.3 vCPU-hours."]}}